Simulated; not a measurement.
{"formula": "Ba4YBi3O12", "space_group": "Im-3m", "property": "band gap", "method": {"name": "HSE06, without phonons or spin–orbit coupling, but for the values that name the coupling", "program": "dft", "known_error": "In our tests HSE06 closed several narrow gaps, of up to 0.3 eV, and an optical one of 0.75 eV. A zero can also be false where the real crystal has a lower symmetry."}, "notes": ["The calculation keeps the crystal's symmetry, so it could miss a gap that needs orbitals or charges to order, or atoms to pair."], "caution": "The crystal's structure or ground state is in some doubt; see the notes after the results.", "structure": {"cell": {"a": 8.682}, "sites": [["Ba", "8c", 0.25, 0.25, 0.25], ["Y", "2a", 0, 0, 0], ["Bi", "6b", 0, 0.5, 0.5], ["O", "12d", 0.25, 0, 0.5], ["O", "12e", 0.2545, 0, 0]], "relaxed_in": "r²SCAN", "starting_structure": "a calculated one from the Alexandria database"}, "values": {"band_gap_eV": 0.0, "band_gap_with_spin_orbit_eV": 0.0}, "ground_state": {"method": "r²SCAN", "program": "dft", "energy_above_hull_meV_per_atom": 48, "band_gap_eV": 0.0, "band_gap_with_spin_orbit_eV": 0.0, "magnetic_order": "none"}, "notes_on_the_results": {"notes": ["When HSE06 is made self-consistent with spin–orbit coupling, there is still no gap.", "The remaining notes are on the crystal's structure and ground state.", "The ground state's Fermi level lies about 1.5 eV above a gap of about 0.3 eV, with 2 electrons between them for every 20 atoms.", "By the formula's charges, its Bi has a partly filled s shell, so in the real crystal those ions may split into two valences and open a gap. In our tests BaBiO₃, SrBiO₃ and BiO₂ were metals with one Bi site, but had gaps in lower forms with two."]}, "run_times": {"this_property": ["HSE06 single point with band energies (20 atoms, 4×4×4 k-mesh, bands at 1 k-point): 26 s on 16 vCPUs (AMD EPYC).", "r²SCAN+SOC single point with band energies (20 atoms, 5×5×5 k-mesh, with a search for the band edges over many further k-points): 24 s on 16 vCPUs (AMD EPYC).", "HSE06+SOC single point with band energies (20 atoms, 4×4×4 k-mesh, bands at 1 k-point): 2.6 min on 32 vCPUs (AMD EPYC).", "Together these used 97 vCPU-minutes."]}}